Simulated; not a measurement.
{"formula": "Rb2KTlCl6", "space_group": "P2_1/c", "property": "refractive index and optical absorption", "method": {"name": "r²SCAN+rVV10 by independent particles, moved to HSE06's gap, without excitons, local fields, phonons or spin–orbit coupling", "program": "dft", "known_error": "In our tests on 54 crystals with direct gaps over 1.2 eV, it missed the refractive index measured below the gap by 3% on average, while Abbe numbers were about a quarter too high, and absorption near the edge was often only half the measured."}, "notes": ["If p, d or f levels of Tl form a band edge, spin–orbit coupling mixes them, which can brighten a weak or forbidden transition, though not one that parity forbids.", "The onsets share the error of HSE06's gap. In our tests on 150 semiconductors to which it gave 1 to 4 eV, HSE06 missed the measured gap by 0.3 eV on average, and was up to about 1 eV too narrow in ionic ones.", "The remaining notes are on the crystal's structure and ground state.", "The gap of a halide in r²SCAN+rVV10 is typically 25 to 35% too narrow, by our tests."], "values": {"refractive_index_at_long_wavelengths": 1.7, "electronic_permittivity": 2.89, "refractive_index_at_589_nm": 1.74, "birefringence_at_long_wavelengths": 0.003, "birefringence_at_589_nm": 0.003, "abbe_number": 25, "onset_of_direct_absorption_at_1_per_μm_eV": 4.04, "onset_above_band_gap_eV": 0.15, "onset_of_direct_absorption_at_10_per_μm_eV": 4.18, "direct_absorption_at_589_nm_per_μm": 0, "efficiency_of_an_ideal_solar_cell_0.5_μm_thick_by_direct_absorption_percent": 0.0}, "structure": {"cell": {"a": 7.334, "b": 7.919, "c": 12.982, "beta": 124.19}, "sites": [["Rb", "4e", 0.2235, 0.0797, 0.7525], ["K", "2a", 0, 0, 0], ["Tl", "2d", 0.5, 0, 0.5], ["Cl", "4e", 0.1599, 0.1731, 0.4535], ["Cl", "4e", 0.2809, 0.717, 0.449], ["Cl", "4e", 0.3676, 0.0252, 0.2692]], "relaxed_in": "r²SCAN+rVV10", "starting_structure": "a calculated one from the Alexandria database"}, "ground_state": {"method": "r²SCAN+rVV10", "program": "dft", "energy_above_hull_meV_per_atom": 15, "magnetic_order": "none"}, "notes_on_the_results": {"notes": ["Every transition is moved up by 0.83 eV, which makes the least direct gap 3.99 eV, as in HSE06. The band gap in HSE06 is 3.89 eV, and without phonons nothing is absorbed between the two.", "The transition across r²SCAN+rVV10's least direct gap, at Γ, is forbidden or nearly so: its Kane energy 2|p|²/m is under 0.01 eV. The first transition at that point whose mean Kane energy is 1 eV or more lies 0.10 eV higher.", "The polarisations' onsets lie close together: their spread, from where one reaches 1 per μm to where all do, is 0.05 eV.", "Up to 11 eV, the mean ε₂, smoothed by 0.1 eV, has peaks of 1.9 at 4.5 eV, 7.3 at 6.1 eV and 4.7 at 8.9 eV."]}, "run_times": {"this_property": ["HSE06 single point with band energies (20 atoms, 8 k-points, bands at 5 k-points): 25 s on 16 vCPUs (Intel Xeon).", "r²SCAN+rVV10 single point with independent-particle optics (20 atoms, 36 k-points, 191 bands, k·p interpolation between the k-points): 38 s on 16 vCPUs (Intel Xeon).", "r²SCAN+rVV10 single point with independent-particle optics (20 atoms, 36 k-points, 1 k-point for the optics, 45 empty bands): 34 s on 16 vCPUs (Intel Xeon).", "Together these used 26 vCPU-minutes."]}}